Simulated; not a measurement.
{"formula": "Cu2CdGeSe3S", "space_group": "Cm", "property": "large polarons", "method": {"name": "r²SCAN, by Fröhlich's model and Feynman's solution of it, from the band masses, the Born charges and the vibrations at Γ", "program": "dft", "known_error": "In our tests on six simple semiconductors and halides, the electrons' coupling lay within 20% of the value that follows from measurements in five (listed by Devreese, arXiv:cond-mat/0004497) and was half of it in CuCl (whose measured phonon we took from memory), and holes, edges of d or f bands and compounds of Pb, Bi or Po weren't tested."}, "notes": ["Spin–orbit coupling is left out. Where an edge is made of the levels of Se, other than s levels, it can change that carrier's mass severalfold, and the other values change with the mass.", "Masses are in electron masses, at the polar phonons' energy from each band edge, and α is the Fröhlich coupling. The model leaves out short-range forces, which can trap a carrier whatever its α.", "The remaining notes are on the crystal's structure and ground state.", "r²SCAN puts Cu's and Ag's filled d levels too high, so such a compound's gap is typically 0.6 to 1.1 eV too narrow, and can close."], "caution": "Some of these results are doubtful; see the notes after them.", "structure": {"cell": {"a": 8.054, "b": 8.074, "c": 6.76, "beta": 126.05}, "sites": [["Cu", "4b", 0, 0.2356, 0], ["Cd", "2a", 0.4869, 0, 0.4781], ["Ge", "2a", 0.9993, 0, 0.4831], ["Se", "2a", 0.6307, 0, 0.2102], ["Se", "4b", 0.1311, 0.2315, 0.757], ["S", "2a", 0.0929, 0, 0.2239]], "relaxed_in": "r²SCAN", "starting_structure": "a calculated one from the Open Quantum Materials Database"}, "values": {"electron_frohlich_coupling": 0.117, "electron_polaron_binding_meV": 2.9, "electron_polaron_mass_m_e": 0.07, "hole_frohlich_coupling": 0.365, "hole_polaron_binding_meV": 9.0, "hole_polaron_mass_m_e": 0.62, "mean_longitudinal_polar_phonon_meV": 25}, "ground_state": {"method": "r²SCAN", "program": "dft", "energy_above_hull_meV_per_atom": 9, "magnetic_order": "none"}, "notes_on_the_results": {"notes": ["ε∞ is 10.83 and ε₀ is 13.6, and 1/ε∞ − 1/ε₀, as a mean over directions, is 0.0191. The longitudinal polar modes that screen most lie between 12 and 42 meV. One mean stands for them only roughly.", "Electrons, at Γ: the conductivity mass is 0.068, and α uses ⟨√m⟩² = 0.064. Summed over the polar modes, α is 0.12, and with a mean phonon of 25 meV the length √(ħ/2mω) is 48.7 Å. The polaron is bound by 2.9 meV, and its mass is 0.070.", "Holes, at Γ: the conductivity mass is 0.57, and α uses ⟨√m⟩² = 0.63, over 2 bands. Summed over the polar modes, α is 0.36, and with a mean phonon of 25 meV the length √(ħ/2mω) is 15.7 Å. The polaron is bound by 9.0 meV, and its mass is 0.62. With the band's anisotropy, the coupling adds to the polaron's mass, to first order, as α = 0.53 would in a round band. By direction and band, the masses run from about 0.11 to 2.4 or more, so one mass stands for them only roughly.", "Each band within 0.12 eV of an edge is calculated out to 0.4 Å⁻¹ from it, and interpolated smoothly between the calculated directions. The conductivity mass is from the carriers' mean squared speed in those bands, by Boltzmann's weights. Their kT is set to two fifths of the phonons' energy, so that a parabolic band's current would be carried at that energy.", "For the coupling and the range of masses, a band is taken as a parabola in each direction, which understates α and the polaron's mass where it flattens further out. Where it doesn't reach the phonons' energy, the parabola is fitted where it comes nearest to that, and is rough. In the coupling, a split-off band counts by its Boltzmann factor at 300 K, or is left out if it's over 0.04 eV away and flat in some direction. A polaron's mass is the conductivity mass times the factor that Feynman's whole solution gives for the ellipsoid that best fits its band.", "With so narrow a calculated gap, ε∞ and a light band's mass can be far off, and the polarons' values with them."]}, "run_times": {"this_property": ["r²SCAN DFPT Γ-point phonons, permittivity and Born charges with their ground state (8 atoms, 245 k-points, 1,215-point k-mesh for the density and further k-points of its own for the field's response): 3.2 min on 16 vCPUs (AMD EPYC).", "r²SCAN single point with band energies (8 atoms, 128 k-points, bands at 105 k-points): 23 s on 4 vCPUs (AMD EPYC).", "Together these used 53 vCPU-minutes."]}}